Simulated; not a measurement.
{"formula": "Sr11Sb10", "space_group": "I4/mmm", "property": "electric field gradients and quadrupole couplings", "method": {"name": "r²SCAN+rVV10", "program": "dft", "known_error": "These runs use the DFT code's usual PAW data, as the ground state did."}, "notes": ["The gradients are for atoms at rest. Vzz is the tensor's principal value of largest size. A coupling is the size of eQVzz/h, for the isotope's tabulated quadrupole moment Q (Stone, IAEA, INDC(NDS)-0833, 2021). A site's number counts its element's sites in the structure's order.", "Spin–orbit coupling is left out, which can move the gradients at and beside Sb. In our tests it moved some heavy elements' by next to nothing, and Bi's in Bi₂Se₃ by over half.", "The gradients are those of the magnetic state, whose order, uneven filling of the orbitals or slight distortion can give a site a gradient or an asymmetry that the structure's symmetry forbids. Where it makes a site's atoms differ, the largest is given. An NQR line leaves out the hyperfine field of that order, which would split it.", "The remaining notes are on the crystal's structure and ground state.", "A real form can lie above another if it is made at high pressure or temperature. DFT can also misrank two forms, as r²SCAN puts rutile above anatase, and hcp Co above bcc."], "caution": "Some of these results are doubtful; see the notes after them.", "values": {"sites": {"Sr1": {"Vzz_1e21_V_per_m2": -1.04, "asymmetry": 0.0, "isotope": "87Sr", "quadrupole_coupling_size_MHz": 7.63, "highest_NQR_line_MHz": 1.27}, "Sr2": {"Vzz_1e21_V_per_m2": -11.1, "asymmetry": 0.12, "isotope": "87Sr", "quadrupole_coupling_size_MHz": 81.7, "highest_NQR_line_MHz": 13.6}, "Sr3": {"Vzz_1e21_V_per_m2": -5.41, "asymmetry": 0.15, "isotope": "87Sr", "quadrupole_coupling_size_MHz": 39.9, "highest_NQR_line_MHz": 6.64}, "Sr4": {"Vzz_1e21_V_per_m2": 3.45, "asymmetry": 0.03, "isotope": "87Sr", "quadrupole_coupling_size_MHz": 25.4, "highest_NQR_line_MHz": 4.24}, "Sb1": {"Vzz_1e21_V_per_m2": 3.56, "asymmetry": 0.0, "Vzz_axis": "along c", "isotope": "121Sb", "quadrupole_coupling_size_MHz": 46.7, "highest_NQR_line_MHz": 14.0}, "Sb2": {"Vzz_1e21_V_per_m2": 5.75, "asymmetry": 0.0, "Vzz_axis": "along c", "isotope": "121Sb", "quadrupole_coupling_size_MHz": 75.5, "highest_NQR_line_MHz": 22.7}, "Sb3": {"Vzz_1e21_V_per_m2": -18.3, "asymmetry": 0.3, "Vzz_axis": "along c", "isotope": "121Sb", "quadrupole_coupling_size_MHz": 240, "highest_NQR_line_MHz": 70.8}, "Sb4": {"Vzz_1e21_V_per_m2": 6.56, "asymmetry": 0.54, "Vzz_axis": "along c", "isotope": "121Sb", "quadrupole_coupling_size_MHz": 86.2, "highest_NQR_line_MHz": 24.6}, "Sb5": {"Vzz_1e21_V_per_m2": 38.9, "asymmetry": 0.47, "Vzz_axis": "towards a neighbouring Sb", "isotope": "121Sb", "quadrupole_coupling_size_MHz": 511, "highest_NQR_line_MHz": 147}}}, "structure": {"cell": {"a": 12.534, "c": 18.165}, "sites": [["Sr", "4e", 0, 0, 0.3379], ["Sr", "8h", 0.1681, 0.1681, 0], ["Sr", "16n", 0, 0.2518, 0.1886], ["Sr", "16n", 0, 0.3354, 0.3961], ["Sb", "4d", 0, 0.5, 0.25], ["Sb", "4e", 0, 0, 0.1248], ["Sb", "8h", 0.3818, 0.3818, 0], ["Sb", "8i", 0.3512, 0, 0], ["Sb", "16m", 0.2092, 0.2092, 0.3205]], "relaxed_in": "r²SCAN+rVV10", "starting_structure": "a measured one from the Crystallography Open Database"}, "ground_state": {"method": "r²SCAN+rVV10", "program": "dft", "energy_above_hull_meV_per_atom": 14, "magnetic_order": "ferromagnetic", "kind_of_order_is_decided_in_this_method": false}, "notes_on_the_results": {"notes": ["At Sb3, a coarser mesh of k-points changes the gradient by 7%.", "At Sb4, a coarser mesh of k-points changes the gradient by 9%.", "By Löwdin's projections in the DFT code, Sb3's p orbital along the axis of Vzz holds 1.27 electrons, and the two across it 1.07 each on average; Sb4's p orbital along the axis of Vzz holds 1.31 electrons, and the two across it 1.33 each on average; Sb5's p orbital along the axis of Vzz holds 0.96 electrons, and the two across it 1.39 each on average. These counts move charge from anions to cations, so they compare only between sites with like neighbours, and to about 0.03 electron. In our tests such counts followed large changes of a gradient, but not always those of about 10%.", "At Sr1, Sr2, Sr3 and Sr4, a coarser mesh of k-points may change the gradient by up to a quarter, or by 0.04 × 10²¹ V/m² where it is small.", "The remaining notes are on the crystal's structure and ground state.", "Another structure of this formula, one built by analogy with a form of Ba₁₁Sb₁₀, in space group Immm, lies 13 meV per atom below the crystal.", "The magnetic order is undecided, since a rougher run with opposed spins, which are slight within the atomic spheres, ended near or below parallel spins and wasn't followed up. DFT often gives a metal weak moments that the real one lacks, so this one's may not be real."]}, "run_times": {"this_property": ["r²SCAN+rVV10 single point with electric field gradients (42 atoms, 75 k-points, spin-polarised): 1.8 min on 16 vCPUs (Intel Xeon).", "r²SCAN+rVV10 single point with electric field gradients on a coarser k-mesh as a check (42 atoms, 3×3×3 k-mesh, spin-polarised): 47 s on 16 vCPUs (Intel Xeon).", "r²SCAN+rVV10 single point (42 atoms, 75 k-points, spin-polarised): 3.7 min on 16 vCPUs (AMD EPYC).", "Together these used 1.7 vCPU-hours."]}}